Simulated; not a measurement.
{"formula": "Ca2GeB2O7", "space_group": "P-42_1m", "property": "Seebeck coefficient against doping and temperature", "of": {"carriers": "electrons"}, "method": {"name": "Boltzmann equation at a constant relaxation time, on r²SCAN's bands with spin–orbit coupling", "program": "The DFT code and BoltzTraP2 26.3.1", "known_error": "In our only tests with gaps over 1 eV in r²SCAN, on three oxides and TiCoSb, whose gaps reach 2.2 eV, it fell short of all 14 measured coefficients, typically by a third."}, "notes": ["BoltzTraP2 interpolated the bands from 72 k-points that symmetry leaves distinct, and misses further points near the edges by about 2 meV.", "Each mass is that of one parabolic band with as many electrons and the same conductivity or Seebeck coefficient.", "The values without an axis are for grains of all orientations side by side.", "While one sign of carrier conducts, the coefficient depends on how the relaxation time changes with energy, and not on its length. The second set of values has scattering in proportion to the density of states, which in doped crystals missed measurements by more, nearly always falling short, and sometimes had the wrong sign.", "The highest power factor is sought among the dopings of 10¹⁷ to 10²¹ per cm³ that give the coefficient the carriers' own sign, and leave the Fermi level within 0.5 eV of the gap.", "Doping only moves the Fermi level in the static crystal's bands, which is crude at 10²¹ per cm³. Phonon drag and polarons are left out, and whether the crystal can be so doped or so heated isn't calculated.", "The remaining notes are on the crystal's structure and ground state.", "The gap in r²SCAN is typically 20 to 30% too narrow, by our tests."], "structure": {"cell": {"a": 7.247, "c": 4.814}, "sites": [["Ca", "4e", 0.1595, 0.6595, 0.4907], ["Ge", "2a", 0, 0, 0], ["B", "4e", 0.3687, 0.8687, 0.0459], ["O", "2c", 0, 0.5, 0.838], ["O", "4e", 0.355, 0.855, 0.76], ["O", "8f", 0.0792, 0.1851, 0.7978]], "relaxed_in": "r²SCAN", "starting_structure": "a guess, made by putting other elements into another crystal's structure, and relaxing or resizing it with learned potentials"}, "values": {"net_doping_per_cm3": [1e+18, 1e+19, 1e+20, 1e+21], "seebeck_coefficient_microvolt_per_K": {"300 K": [-429, -236, -83, -23], "600 K": [-521, -325, -146, -48], "900 K": [-577, -380, -194, -70]}, "seebeck_coefficient_with_scattering_by_density_of_states_microvolt_per_K": {"300 K": [-376, -189, -51, -1], "600 K": [-467, -272, -99, -5], "900 K": [-518, -321, -137, -15]}, "seebeck_coefficient_by_axis_microvolt_per_K": {"a": {"300 K": [-429, -237, -84, -26], "600 K": [-522, -326, -148, -52], "900 K": [-580, -383, -197, -76]}, "c": {"300 K": [-426, -233, -79, -11], "600 K": [-514, -318, -138, -20], "900 K": [-565, -368, -179, -30]}}, "conductivity_over_relaxation_time_1e18_per_ohm_m_s": {"300 K": [0.047, 0.47, 4.4, 31], "600 K": [0.045, 0.44, 4.2, 31], "900 K": [0.042, 0.42, 4.0, 30]}, "conductivity_over_relaxation_time_by_axis_1e18_per_ohm_m_s": {"a": {"300 K": [0.056, 0.56, 5.3, 40], "600 K": [0.054, 0.53, 5.1, 40], "900 K": [0.051, 0.51, 4.9, 39]}, "c": {"300 K": [0.029, 0.29, 2.6, 14], "600 K": [0.026, 0.26, 2.4, 13], "900 K": [0.024, 0.24, 2.2, 12]}}, "fermi_level_above_the_conduction_band_bottom_eV": {"300 K": [-0.06, 0.0, 0.12, 0.48], "600 K": [-0.18, -0.06, 0.1, 0.46], "900 K": [-0.33, -0.15, 0.06, 0.45]}, "conductivity_mass_in_electron_masses": {"300 K": [0.6, 0.6, 0.64, 0.91], "600 K": [0.63, 0.64, 0.67, 0.92], "900 K": [0.67, 0.68, 0.71, 0.94]}, "seebeck_mass_in_electron_masses": {"300 K": [0.6, 0.61, 0.62, 0.78], "600 K": [0.62, 0.62, 0.63, 0.8], "900 K": [0.64, 0.64, 0.65, 0.8]}, "highest_power_factor_over_relaxation_time_1e10_W_per_m_K2_s": {"300 K": 3.3, "600 K": 9.1, "900 K": 16}, "doping_at_that_power_factor_per_cm3": {"300 K": 4e+19, "600 K": 1e+20, "900 K": 2e+20}, "seebeck_coefficient_at_that_power_factor_microvolt_per_K": {"300 K": -130, "600 K": -136, "900 K": -134}, "gap_of_these_bands_eV": 5.28}, "ground_state": {"method": "r²SCAN", "program": "dft", "energy_above_hull_meV_per_atom": 0, "magnetic_order": "none"}, "notes_on_the_results": {"notes": ["The bands have a gap of 5.28 eV, against a gap of 5.28 eV without spin–orbit coupling.", "Within 0.3 eV of their bottom, the conduction bands have minima at Γ (one valley)."]}, "run_times": {"this_property": ["r²SCAN+SOC single point with band energies, 3 runs (24 atoms, 48 k-points): from 24 s (bands at 20 k-points) to 65 s (bands at 66 k-points) on 16 vCPUs (AMD EPYC), summing to 2.0 min.", "BoltzTraP2, band interpolation and Boltzmann transport (24 atoms, 26 bands, 72 irreducible k-points): 7 s on 4 vCPUs (AMD EPYC).", "BoltzTraP2, band interpolation and search for valleys (24 atoms, 26 bands, 72 irreducible k-points): 3 s on 4 vCPUs (AMD EPYC).", "Together these used 33 vCPU-minutes."]}}